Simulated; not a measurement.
{"formula": "CeAuSb2", "space_group": "P4/nmm", "property": "relaxed structure and formation energy", "method": {"name": "r²SCAN+rVV10", "program": "dft", "known_error": "On compounds with a large volume per atom in our tests, it missed measured formation enthalpies by 0.06 eV per atom and volumes by 1.7% on average."}, "notes": ["A learned potential took the relaxation's first steps, and DFT finished it. No distortion of lower symmetry was looked for, except any that an order of spins or orbitals brings, so the crystal may be unstable against one.", "The values with spin–orbit coupling rest on a further run, with no atom moved and the spins started along c. All the others leave it out.", "The hull is built from a list of measured and predicted phases of these elements, in the same method. Most of those were relaxed by a learned potential and then loosely by DFT, which in a few left the potential's cell as it was.", "In our tests the cohesive energies of 22 transition metals missed by 0.4 eV per atom on average, and a compound carries its elements' errors in proportion.", "The states at the Fermi level are averaged over about 0.1 eV.", "A label such as Sb1 counts that element's sites, in the structure's order.", "The formation energy is relative to fcc Ce, fcc Au and rhombohedral Sb.", "Our list of phases has no other structure of this formula, so none was compared.", "r²SCAN leaves the 4f electron of trivalent Ce at the Fermi level, which can make an insulator a metal. A partly filled 4f shell has several states in r²SCAN, and a calculation can end in one that is up to 0.1 eV per atom above the lowest.", "r²SCAN+rVV10 can give a metal moments that are too large, or that the real one lacks, and can choose the wrong order.", "The moment on Ce is the spin alone, without the orbital moment, which opposes the spin and is usually larger."], "caution": "Some of these results are doubtful; see the notes after them.", "structure": {"origin_choice": 2, "cell": {"a": 4.418, "c": 10.281}, "sites": [["Ce", "2c", 0.25, 0.25, 0.2539], ["Au", "2a", 0.75, 0.25, 0], ["Sb", "2b", 0.75, 0.25, 0.5], ["Sb", "2c", 0.25, 0.25, 0.8237]], "relaxed_in": "r²SCAN+rVV10", "before_relaxation": {"source": "a calculated one from the Materials Project", "space_group": "P4/nmm", "origin_choice": 2, "cell": {"a": 4.444, "c": 10.255}, "sites": [["Ce", "2c", 0.25, 0.25, 0.2536], ["Au", "2a", 0.75, 0.25, 0], ["Sb", "2b", 0.75, 0.25, 0.5], ["Sb", "2c", 0.25, 0.25, 0.823]]}}, "values": {"formation_energy_eV_per_atom": -0.808, "energy_above_hull_meV_per_atom": 8, "cohesive_energy_eV_per_atom": 4.25, "band_gap_eV": 0.0, "states_at_fermi_level_per_eV_per_atom": 0.47, "unenhanced_sommerfeld_coefficient_mJ_per_K2_per_mol_of_atoms": 1.12, "density_g_per_cm3": 9.61, "volume_Å3_per_atom": 25.08, "magnetic_order": "antiferromagnetic", "kind_of_order_is_decided_in_this_method": false, "net_moment_μB_per_formula_unit": 0.0, "formation_energy_with_spin_orbit_eV_per_atom": -0.807, "band_gap_with_spin_orbit_eV": 0.0, "states_at_fermi_level_with_spin_orbit_per_eV_per_atom": 0.48, "dimensions_of_bonding": 3, "is_polar": false, "nearest_neighbours_Å": {"Au–Sb": 2.86, "Sb–Sb": 3.12, "Ce–Sb": 3.22}, "neighbours": {"Ce": "8 Sb (4 at 3.22 and 4 at 3.36 Å) and 4 Au at 3.42 Å [distorted cuboctahedron]", "Au": "4 Sb at 2.86 Å, 4 Au at 3.12 Å and 4 Ce at 3.42 Å", "Sb1": "4 Sb at 3.12 Å and 4 Ce at 3.36 Å", "Sb2": "4 Au at 2.86 Å and 4 Ce at 3.22 Å"}, "lowest_mixture_of_other_formulas": [{"formula": "Ce3Au3Sb4", "space_group": "I-43d", "share_of_atoms": 0.833, "formation_energy_eV_per_atom": -0.979, "structure_is_by_analogy": true}, {"formula": "Sb", "share_of_atoms": 0.167}], "energy_above_that_mixture_meV_per_atom": 8}, "measured": ["The measured magnetic order is antiferromagnetic, a spin-density wave with k = (0.137, 0.137, 1/2), at 1.7 K, by neutron diffraction, on a single crystal (Waite et al., arXiv:2202.11569, 2022).", "The measured ordered moment of its Ce atoms is 1.8 ± 0.2 μB, the amplitude of a sinusoidal spin-density wave, at 2 K, by neutron diffraction, on a single crystal (Marcus et al., arXiv:1707.01611, 2017). In Ce the orbital moment opposes the spin and is often the larger, so the measured moment can't be compared with a calculated spin, and any nearness of the two is chance.", "The measured Néel temperature is 6.6 K, by resistivity and heat capacity, on single crystals (Zhao et al., arXiv:1602.06742, 2016).", "The measured direction of the moments is along c, just above the Néel temperature, from the magnetic susceptibility, on a single crystal (quoted by Zhao et al., arXiv:1602.06742, 2016).", "A real order can be non-collinear, or repeat over a longer distance than any of the few arrangements that are calculated.", "An ordered moment that is measured by neutrons includes the orbital part, and in an antiferromagnet is lowered by zero-point fluctuations of the spins, while a calculated one is the spin within a sphere.", "Measured: Sommerfeld coefficient 25 mJ/(K²·mol of atoms) (approximate, electronic C/T extrapolated to 0 K in the antiferromagnetic state, zero field).", "Measured: band gap 0 eV (a metal, no gap).", "Measured: saturation moment per atom 0.41 μB (single crystal, in a saturating field, along c, saturation magnetization near 7 T along the easy c axis)."], "notes_on_the_results": {"notes": ["The relaxed crystal is itself among the listed phases, one from the Materials Project, and the Materials Project or the COD lists a sample in its space group.", "The magnetic order is undecided, since the lowest states are too close to rank with confidence.", "A distortion to a lower symmetry strains the crystal by up to 0.3%, which is averaged out in the structure that is given."]}, "run_times": {"relaxation_and_ground_state": ["r²SCAN+rVV10 single point, 4 runs (8 atoms): from 36 s (256 k-points, light settings) to 2.3 min (256 k-points, spin-polarised, light settings) on 4 vCPUs, summing to 5.7 min.", "r²SCAN+rVV10 single point, 11 runs (spin-polarised): from 34 s (16 atoms, 128 k-points, light settings) to 4.3 min (16 atoms, 216 k-points) on 16 vCPUs (AMD EPYC), summing to 20 min.", "r²SCAN+rVV10 relaxation, 6 runs (spin-polarised): from 71 s (8 atoms, 196 k-points, 6 steps) to 12 min (16 atoms, 216 k-points, 4 steps) on 16 vCPUs (AMD EPYC), summing to 36 min.", "r²SCAN+rVV10 single point with band energies (8 atoms, 432 k-points, bands at 298 k-points, spin-polarised): 3.4 min on 16 vCPUs (AMD EPYC).", "r²SCAN+rVV10 single point with density of states (8 atoms, 96 k-points, 768-point k-mesh for the density of states, spin-polarised): 2.0 min on 16 vCPUs (AMD EPYC).", "r²SCAN+rVV10+SOC single point with density of states (8 atoms, 96 k-points, 768-point k-mesh for the density of states): 9.7 min on 16 vCPUs (AMD EPYC).", "Together these used 19 vCPU-hours."]}}